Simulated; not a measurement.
{"formula": "Li2In2SiSe6", "space_group": "Cc", "property": "the gap, split-off energies, and Rashba and valley splittings of an insulator", "method": {"name": "a study of the band edges with spin–orbit coupling, starting from the crystal as relaxed in r²SCAN+rVV10", "program": "dft", "settings": {"functional": "r2SCAN"}, "run_in": "r²SCAN with spin–orbit coupling", "as_run": ["The DFT code calculated the crystal again in r²SCAN with spin–orbit coupling, self-consistently and with no atom moved."], "in_general": "The DFT code finds the band edges self-consistently with spin–orbit coupling, on the ground state's structure. A Rashba or other linear coefficient is half the slope at which the spins' branches part, from where time reversal joins them. In r²SCAN, split-off energies lie typically 5% under the measurements in Carrier and Wei (arXiv:cond-mat/0403409). One giant Rashba splitting matches Sakano's photoemission (arXiv:1205.3005). The gaps are too narrow. The DFT code gives the levels and spins. Our own scripts take their differences and slopes, and take the crystal field out of a split-off energy by Hopfield's model."}, "notes": ["The DFT code calculated the crystal again in r²SCAN with spin–orbit coupling, self-consistently and with no atom moved."], "structure": {"cell": {"a": 12.67, "b": 7.368, "c": 12.614, "beta": 109.92}, "sites": [["Li", "4a", 0, 0.1016, 0], ["Li", "4a", 0.2102, 0.3007, 0.6654], ["In", "4a", 0.0222, 0.4035, 0.3127], ["In", "4a", 0.3441, 0.0674, 0.0095], ["Si", "4a", 0.2749, 0.2328, 0.2516], ["Se", "4a", 0.0178, 0.2544, 0.4978], ["Se", "4a", 0.1979, 0.2638, 0.0627], ["Se", "4a", 0.2044, 0.0191, 0.8029], ["Se", "4a", 0.2305, 0.4795, 0.335], ["Se", "4a", 0.3959, 0.2364, 0.6222], ["Se", "4a", 0.4635, 0.2485, 0.3021]], "relaxed_in": "r²SCAN+rVV10", "starting_structure": "a measured one from the Crystallography Open Database"}, "values": {"band_gap_with_spin–orbit_coupling_in_r²SCAN_in_eV": 1.94, "split-off_energy_of_the_valence_edge_in_r²SCAN_in_eV": null, "spin_splitting_at_the_valence_edge_in_r²SCAN_in_meV": 6, "linear_coefficient_of_the_valence_edge's_spin_splitting_in_r²SCAN_in_eV_Å": 0.12, "share_of_Rashba's_pattern_in_the_valence_edge's_spins_in_r²SCAN_in_%": 49, "share_of_the_valence_edge's_spins_on_one_axis_in_r²SCAN_in_%": 62, "overall_share_of_the_valence_edge's_spins_on_one_axis_in_r²SCAN_in_%": 62, "split-off_energy_of_the_conduction_edge_in_r²SCAN_in_eV": null, "spin_splitting_at_the_conduction_edge_in_r²SCAN_in_meV": 0, "linear_coefficient_of_the_conduction_edge's_spin_splitting_in_r²SCAN_in_eV_Å": 0.05, "share_of_Rashba's_pattern_in_the_conduction_edge's_spins_in_r²SCAN_in_%": 0, "share_of_the_conduction_edge's_spins_on_one_axis_in_r²SCAN_in_%": null, "overall_share_of_the_conduction_edge's_spins_on_one_axis_in_r²SCAN_in_%": null, "valley_splitting_of_the_valence_edge_in_r²SCAN_in_meV": 0}, "notes_on_the_results": {"notes": ["Band gap with the coupling: 1.94 eV, indirect, from a point near k = (0, 0.03, 0) to Γ, against 1.98 eV without it. At the conduction edge's k-point the direct gap is only 1.5 meV wider. Here k is in the reciprocal axes of the conventional cell.", "Without the coupling, neither edge is a threefold level that lies clear of the other bands, so no split-off energy is given.", "Spins at the valence edge: the band's two branches lie 5.6 meV apart. The edge lies 0.024 Å⁻¹ from Γ, where time reversal makes them meet, and 1.5 meV higher than the band there. Near Γ they part by 2αk, with a linear coefficient α of 0.12 eV Å across [2 0 −3] and next to nothing along it. The spins mix Rashba's pattern with Dresselhaus's. Their component along any one axis makes up at most 62% of their squared length, with each direction of k weighted by its splitting squared. By the same measure, Rashba's pattern makes up 49%.", "Spins at the conduction edge: the band's two branches lie within 1 meV of each other. Near Γ they have no splitting that is linear in k, or one with a coefficient under 0.05 eV Å."]}, "run_times": {"this_calculation": ["r²SCAN single point (22 atoms, 24 k-points): 23 s on 4 vCPUs (AMD EPYC).", "r²SCAN single point (22 atoms, 75 k-points): 15 s on 16 vCPUs (AMD EPYC).", "r²SCAN single point with band energies (22 atoms, 24 k-points, bands at 54 k-points): 36 s on 16 vCPUs (Intel Xeon).", "r²SCAN single point with band energies (22 atoms, 24 k-points, bands at 5 k-points): 22 s on 4 vCPUs (AMD EPYC).", "r²SCAN+SOC single point with band energies (22 atoms, 24 k-points, with a search for the band edges over many further k-points): 2.9 min on 16 vCPUs (Intel Xeon).", "Together these used 62 vCPU-minutes."]}}